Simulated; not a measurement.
{"formula": "NiIr8", "space_group": "I4/mmm", "property": "magnetic ground state among collinear orders", "method": {"name": "r²SCAN", "program": "dft", "known_error": "On metals of V to Ni other than oxides and halides in our tests, it told rightly whether a magnet has a net moment or is an antiferromagnet in 82 of 96, made strong magnets' net moments 14% too large on average, and gave moments to 13 of 22 that have no magnetic order. Its competing phases and elements may have used one too. Put on one zero, their energies agreed within 0.13 meV per atom in nine of ten, but about one magnetic run in fifty ended in another state."}, "notes": ["The values leave out spin–orbit coupling."], "caution": "Some of these results are doubtful; see the notes after them.", "values": {"magnetic_order": "none", "kind_of_order_is_decided_in_this_method": true, "net_moment_μB_per_formula_unit": 0.0, "list_of_orders": [{"order": "spins opposed in half of the Ni–Ni pairs at 6.03 Å (0.3 μB on Ni)", "energy_meV_per_magnetic_atom": -2.1}, {"order": "spins opposed in all of the Ni–Ni pairs at 6.03 Å (0.3 μB on Ni)", "energy_meV_per_magnetic_atom": -1.7}, {"order": "no moments", "energy_meV_per_magnetic_atom": 0}]}, "structure": {"cell": {"a": 8.09, "c": 3.816}, "sites": [["Ni", "2a", 0, 0, 0], ["Ir", "8h", 0.3329, 0.3329, 0], ["Ir", "8i", 0.3329, 0, 0]], "relaxed_in": "r²SCAN", "starting_structure": "a calculated one from the Alexandria database"}, "ground_state": {"method": "r²SCAN", "program": "dft", "energy_above_hull_meV_per_atom": 33}, "notes_on_the_results": {"notes": ["By their coarse meshes of k-points, the list's energies can be several meV off.", "No state is clearly lower than this one, of those found from ten collinear starts. The list's distances and energies, per Ni, are from rougher runs with fewer k-points, on the structure relaxed from parallel spins. With the two compared states relaxed and with the full k-points, the lowest of them lies 1.6 meV per Ni below this state, which is too little to count."]}}